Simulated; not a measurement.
{"formula": "MnGa2Al6", "space_group": "P-62m", "property": "magnetic ground state among collinear orders", "method": {"name": "r²SCAN", "program": "dft", "known_error": "On metals of V to Ni other than oxides and halides in our tests, it told rightly whether a magnet has a net moment or is an antiferromagnet in 82 of 96, made strong magnets' net moments 14% too large on average, and gave moments to 13 of 22 that have no magnetic order. Its competing phases and elements may have used one too. Put on one zero, their energies agreed within 0.13 meV per atom in nine of ten, but about one magnetic run in fifty ended in another state."}, "notes": ["The moments are spins alone, and a site's is that within a sphere whose radius is about 0.4 of its atom's shortest bond.", "The polarisation is averaged over about 0.1 eV.", "Moments that are too large can reverse the polarisation's sign, as they do in iron.", "In our tests r²SCAN made most magnetic metals' net moments too large, a few by over half. A weak moment can be several times too large, and even a large one may not be real."], "caution": "Some of these results are doubtful; see the notes after them.", "structure": {"cell": {"a": 7.362, "c": 2.995}, "sites": [["Mn", "1a", 0, 0, 0], ["Ga", "2d", "1/3", "2/3", 0.5], ["Al", "3f", 0.3619, 0, 0], ["Al", "3g", 0.7169, 0, 0.5]], "relaxed_in": "r²SCAN", "starting_structure": "a calculated one from the Alexandria database"}, "values": {"magnetic_order": "ferromagnetic", "kind_of_order_is_decided_in_this_method": true, "net_moment_μB_per_formula_unit": 2.67, "magnetisation_T": 0.22, "site_moments_μB": {"Mn": 2.82}, "spin_polarisation_at_fermi_level_percent": 0, "list_of_orders": [{"order": "parallel spins", "energy_meV_per_magnetic_atom": 0}, {"order": "spins opposed in none of the Mn–Mn pairs at 2.99 Å and 2/3 at 7.36 Å", "energy_meV_per_magnetic_atom": 85}, {"order": "spins opposed in half of the Mn–Mn pairs at 2.99 Å and none at 7.36 Å", "energy_meV_per_magnetic_atom": 104}, {"order": "spins opposed in all of the Mn–Mn pairs at 2.99 Å and 2/3 at 7.36 Å", "energy_meV_per_magnetic_atom": 163}]}, "ground_state": {"method": "r²SCAN", "program": "dft", "energy_above_hull_meV_per_atom": 88}, "notes_on_the_results": {"notes": ["By their coarse meshes of k-points, the list's energies can be several meV off.", "This is the lowest state found from 15 collinear starts. The list's distances and energies, per Mn, are from rougher runs with fewer k-points, on one structure close to the final one. With the two compared states relaxed and with the full k-points, the best other state, which has no moments, lies 42 meV per Mn higher. The list leaves out further states, from +194 up."]}}